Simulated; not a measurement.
{"formula": "MnFe5Rh6", "space_group": "Cmmm", "property": "relaxed structure and formation energy", "method": {"name": "r²SCAN", "program": "dft", "known_error": "On magnetic metals in our tests, it missed measured formation enthalpies by 0.08 eV per atom and volumes by 2% on average. Its competing phases and elements may have used any of our builds. Put on one zero, their energies agreed within 0.13 meV per atom in nine of ten, but about one magnetic run in fifty ended in another state."}, "notes": ["A learned potential took the relaxation's first steps, and DFT finished it. No distortion of lower symmetry was looked for, except any that an order of spins or orbitals brings, so the crystal may be unstable against one.", "The hull is built from a list of measured and predicted phases of these elements, in the same method. Most of those were relaxed by a learned potential and then loosely by DFT, which in a few left the potential's cell as it was.", "In our tests the cohesive energies of 22 transition metals missed by 0.4 eV per atom on average, and a compound carries its elements' errors in proportion.", "The states at the Fermi level are averaged over about 0.1 eV.", "A label such as Fe1 counts that element's sites, in the structure's order.", "The formation energy is relative to antiferromagnetic δ-Mn (lower in r²SCAN than its usual form), ferromagnetic bcc Fe and fcc Rh.", "Our list of phases has no other structure of this formula, so none was compared.", "r²SCAN puts the magnetic metals Cr, Fe and Co too low in energy beside many of their compounds, so one that has been made can seem unstable, most of all where that element is among its competing phases. In our tests, the formation energies of CoSb, Co₂P, Zr₂Co, HfCo₂, FeGe, FeSi and Cr₃Si lay about 0.1 to 0.2 eV per atom above measured ones, but those of Pt's alloys with Cr or Fe (CrPt₃, FePt, FePt₃ and Fe₃Pt) lay about as far below.", "The calculation leaves out spin–orbit coupling, which is strong on Rh, and can change or remove the moments, and with them the order and any gap.", "r²SCAN can give a metal moments that are too large, or that the real one lacks, and can choose the wrong order."], "values": {"formation_energy_eV_per_atom": -0.284, "energy_above_hull_meV_per_atom": 0, "cohesive_energy_eV_per_atom": 5.22, "band_gap_eV": 0.0, "states_at_fermi_level_per_eV_per_atom": 0.56, "unenhanced_sommerfeld_coefficient_mJ_per_K2_per_mol_of_atoms": 1.33, "density_g_per_cm3": 9.71, "volume_Å3_per_atom": 13.56, "magnetic_order": "ferromagnetic", "kind_of_order_is_decided_in_this_method": true, "net_moment_μB_per_formula_unit": 27.29, "dimensions_of_bonding": 3, "is_polar": false, "nearest_neighbours_Å": {"Fe–Rh": 2.58, "Mn–Rh": 2.62}, "neighbours": {"Mn": "8 Rh (4 at 2.62 and 4 at 2.63 Å) and 6 Fe at 3.00 Å", "Fe1": "8 Rh (4 at 2.59 and 4 at 2.61 Å), 2 Mn at 3.00 Å and 4 Fe at 3.01 Å", "Fe2": "8 Rh (2 at 2.60 and 6 at 2.61 Å), 2 Mn at 3.00 Å and 4 Fe (2 at 3.00 and 2 at 3.03 Å)", "Fe3": "8 Rh (2 at 2.58 and 6 at 2.59 Å) and 6 Fe (4 at 3.00 and 2 at 3.01 Å)", "Rh1": "6 Fe (4 at 2.59 and 2 at 2.61 Å), 2 Mn at 2.62 Å and 6 Rh (1 at 2.95, 4 at 3.02 and 1 at 3.05 Å)", "Rh2": "7 Fe at 2.58 to 2.61 Å, 1 Mn at 2.63 Å and 6 Rh (3 at 2.98, 2 at 3.02 and 1 at 3.03 Å)"}, "lowest_mixture_of_other_formulas": [{"formula": "MnFe3Rh4", "space_group": "P4/mmm", "share_of_atoms": 0.667, "formation_energy_eV_per_atom": -0.308, "structure_is_by_analogy": true}, {"formula": "FeRh", "space_group": "Pm-3m", "share_of_atoms": 0.333, "formation_energy_eV_per_atom": -0.235, "structure_is_from": "the Materials Project"}], "energy_above_that_mixture_meV_per_atom": -1}, "structure": {"cell": {"a": 4.25, "b": 12.752, "c": 6.004}, "sites": [["Mn", "2a", 0, 0, 0], ["Fe", "2d", 0, 0, 0.5], ["Fe", "4i", 0, 0.3345, 0], ["Fe", "4j", 0, 0.3332, 0.5], ["Rh", "4l", 0, 0.5, 0.2544], ["Rh", "8n", 0, 0.1683, 0.252]], "relaxed_in": "r²SCAN", "before_relaxation": {"source": "a guess, made by putting other elements into another crystal's structure, and relaxing or resizing it with learned potentials", "space_group": "Cmmm", "cell": {"a": 4.243, "b": 12.728, "c": 6.004}, "sites": [["Mn", "2a", 0, 0, 0], ["Fe", "2d", 0, 0, 0.5], ["Fe", "4i", 0, 0.3345, 0], ["Fe", "4j", 0, 0.3332, 0.5], ["Rh", "4l", 0, 0.5, 0.2542], ["Rh", "8n", 0, 0.1683, 0.2517]]}}, "notes_on_the_results": {"notes": ["The relaxed crystal is itself among the listed phases, one built by analogy with a form of MnRh₆Ga₅."]}, "run_times": {"relaxation_and_ground_state": ["The learned potential PET-OMat, first guess at the structure, which DFT may not use (12 atoms): 10 s on 4 vCPUs (AMD EPYC).", "r²SCAN single point (12 atoms, 72 k-points, spin-polarised): 11 s on 4 vCPUs (AMD EPYC).", "r²SCAN single point, 41 runs (spin-polarised): from 7 s (12 atoms, 270 k-points, light settings) to 84 s (48 atoms, 96 k-points, light settings) on 16 vCPUs, summing to 17 min.", "r²SCAN relaxation, 3 runs (12 atoms, 216 k-points, spin-polarised): from 14 s to 20 s (both of those: 5 steps) on 16 vCPUs (AMD EPYC), summing to 52 s.", "r²SCAN single point with band energies (12 atoms, 540 k-points, bands at 220 k-points, spin-polarised): 33 s on 16 vCPUs (AMD EPYC).", "Together these used 5.0 vCPU-hours."]}}